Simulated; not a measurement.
{"formula": "ScCoSi2", "space_group": "Cmcm", "property": "Bader charges", "method": {"name": "r²SCAN, with Bader's analysis of the density", "program": "our DFT code", "known_error": "In our tests on over 100 crystals, our DFT code's and VASP's mean charges of an element differed by 0.01 e in the median, and by about 0.3 e at most, in perchlorates, where our DFT code's match a calculation with all the electrons."}, "notes": ["A Bader charge is not an oxidation state: in a salt it's usually smaller, and in an alloy it also counts how the atoms share the space.", "Our own script averages the atoms' charges, and gives any maximum of the density on a bond between two like atoms of a non-metal or metalloid to those atoms.", "Electrons between the atoms, as in an electride, count as an atom's unless the density has a maximum there.", "The remaining notes are on the crystal's structure and ground state.", "r²SCAN puts the magnetic metals Cr, Fe and Co too low in energy beside many of their compounds, so one that has been made can seem unstable, most of all where that element is among its competing phases."], "values": {"mean_charges_e": {"Sc": 1.53, "Co": -0.94, "Si": -0.29}, "mean_basin_volumes_Å3": {"Sc": 10.2, "Co": 13.7, "Si": 15.5}}, "structure": {"cell": {"a": 3.857, "b": 9.289, "c": 6.122}, "sites": [["Sc", "4c", 0, 0.0698, 0.25], ["Co", "4c", 0, 0.7922, 0.25], ["Si", "8f", 0, 0.3584, 0.0522]], "relaxed_in": "r²SCAN", "starting_structure": "a guess, made by putting other elements into another crystal's structure, and relaxing or resizing it with learned potentials"}, "ground_state": {"method": "r²SCAN", "program": "our DFT code", "energy_above_hull_meV_per_atom": 34, "magnetic_order": "none"}, "notes_on_the_results": {"notes": ["The remaining notes are on the crystal's structure and ground state.", "The crystal lies 34 meV per atom above another structure of this formula, one from our own calculations in space group P6_3/mmc."]}, "run_times": {"this_property": ["Our DFT code, r²SCAN single point with Bader charges (8 atoms, 800 k-points): 30 s on 4 vCPUs (AMD EPYC)."]}}